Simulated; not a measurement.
{"formula": "Cs2RhF6", "space_group": "I4/mmm", "property": "refractive index and optical absorption", "method": {"name": "r²SCAN by independent particles, moved to HSE06's gap, without excitons, local fields, phonons or spin–orbit coupling", "program": "dft", "known_error": "We have no test on magnets, and in our tests on 54 other crystals with direct gaps over 1.2 eV, it missed the refractive index measured below the gap by 3% on average."}, "notes": ["The onsets share the error of HSE06's gap. In our one test on a magnet of a 4d or 5d metal HSE06's gap was about 2 eV wider than the measured one, and in 44 magnetic insulators of 3d metals it missed by 0.7 eV on average.", "Coordinates of k are in the reciprocal axes of the conventional cell.", "The remaining notes are on the crystal's structure and ground state.", "r²SCAN can choose the wrong magnetic order, or give one to a crystal that really has none."], "caution": "Some of these results are doubtful; see the notes after them.", "values": {"refractive_index_at_long_wavelengths": 1.57, "electronic_permittivity": 2.46, "refractive_index_at_589_nm": 1.59, "refractive_index_at_589_nm_by_polarisation": {"across c": 1.6, "along c": 1.56}, "birefringence_at_long_wavelengths": 0.035, "birefringence_at_589_nm": 0.04, "abbe_number": null, "onset_of_direct_absorption_at_1_per_μm_eV": 5.13, "onset_above_band_gap_eV": 2.84, "onset_of_direct_absorption_at_10_per_μm_eV": 5.32, "direct_absorption_at_589_nm_per_μm": 0, "efficiency_of_an_ideal_solar_cell_0.5_μm_thick_by_direct_absorption_percent": 1.7}, "structure": {"cell": {"a": 6.265, "c": 9.324}, "sites": [["Cs", "4d", 0, 0.5, 0.25], ["Rh", "2a", 0, 0, 0], ["F", "4e", 0, 0, 0.2099], ["F", "8h", 0.2148, 0.2148, 0]], "relaxed_in": "r²SCAN", "starting_structure": "a calculated one from the Alexandria database"}, "ground_state": {"method": "r²SCAN", "program": "dft", "energy_above_hull_meV_per_atom": 0, "magnetic_order": "ferromagnetic", "kind_of_order_is_decided_in_this_method": false}, "notes_on_the_results": {"notes": ["Every transition is moved up by 1.83 eV, which makes the least direct gap 2.34 eV, as in HSE06. The band gap in HSE06 is 2.29 eV, and without phonons nothing is absorbed between the two.", "The transition across r²SCAN's least direct gap, at the zone-boundary point k = (0, 0, 1), is forbidden or nearly so: its Kane energy 2|p|²/m is under 0.01 eV. The first transition at that point whose mean Kane energy is 1 eV or more lies 3.02 eV higher.", "Direct absorption that is under 1 per μm, but can still matter in a thick piece, begins at the least direct gap of 2.34 eV.", "Some polarisation reaches 1 per μm at 2.45 eV, and each has done so by 5.13 eV. But they don't all reach it at once until 7.24 eV. By axis, it is first reached at 5.12 eV across c and 2.45 eV along c.", "Up to 9 eV, the mean ε₂, smoothed by 0.1 eV, has peaks of 2.9 at 5.4 eV, 0.27 at 6.4 eV, 2.6 at 7.6 eV and 3.5 at 8.1 eV.", "The mean index doesn't rise from 656 nm to 486, where it is 1.59 and 1.58, so it has no Abbe number.", "Sunlight (AM1.5G) offers 9.1 mA/cm² above the band gap of 2.29 eV, of which a film 500 nm thick on a mirror, with no reflection at its front, absorbs 1.0. With only the radiative loss of a perfect absorber with that gap, a film's efficiency would be 1.7%. That is as uncertain as the absorption near the edge.", "The shift exceeds the gap that it corrects, so the strength of the absorption near the edge is uncertain. Where that absorption is strong, the index is uncertain too, even at long wavelengths. In a magnet one shift for all transitions is crude, and those within an ion's own shell, which colour many such crystals, are missing.", "The remaining notes are on the crystal's structure and ground state.", "The crystal's relaxation began in space group Fm-3m with 9 atoms in the primitive cell, and didn't keep that symmetry.", "The magnetic order is undecided, since the lowest states are too close to rank with confidence.", "Without a U, the gap in r²SCAN of a compound with moments on an open d shell can be several times too narrow.", "The ground state leaves out spin–orbit coupling, which is strong on Rh, and can change or remove the moments, and with them the order and any gap."]}, "run_times": {"this_property": ["HSE06 single point with band energies (9 atoms, 75 k-points, bands at 4 k-points, spin-polarised): 21 s on 16 vCPUs (AMD EPYC).", "r²SCAN single point with independent-particle optics (9 atoms, 200 k-points, 100-point k-mesh for the optics, 80 bands, k·p interpolation between the k-points, spin-polarised): 39 s on 4 vCPUs (Intel Xeon).", "r²SCAN single point with independent-particle optics (9 atoms, 200 k-points, 1 k-point for the optics, 19 empty bands, spin-polarised): 33 s on 4 vCPUs (Intel Xeon).", "Together these used 10 vCPU-minutes."]}}